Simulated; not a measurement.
{"material": "amorphous SiO₂/largely crystalline HfO₂ with an oxide layer of Ga, at 10.9×10¹⁴ cations/cm²", "family": "thinner and thicker dipole layers between amorphous silica and largely crystalline hafnia", "design": {"dopant": "Ga", "codopant": null, "share": 50, "cations": 12}, "added_cations_1e14_per_cm2": {"Ga": 10.88}, "method": "Learned potentials made this structure. NEP89 quenched the two films, and PET-MAD relaxed them, and then, with every mass set to 25 u, melted the middle of the stack at 5000 K, held it at 3200 K for 4.5 ps, cooled it to 1400 K in 9 ps and then to 100 K, and relaxed it. r²SCAN at 500 eV (PAW, Γ point, dipole correction) then relaxed it for up to 12 steps, towards 0.12 eV/Å. Atoms tagged 0 stayed where the potentials put them, and those tagged 2 moved as one body. The undoped stacks' and crystalline oxides' values were calculated beforehand in the DFT code, with the same PAW files. A threshold shift is the vacuum step of a blank, which is the same stack with a layer of HfO₂, less this stack's. The blank's layer has as many cations as this one. What HSE06 adds to the blank is taken from a blank with eight. No cell was tested for whether bonds still join the silica to the hafnia.", "check_against_measurements": "At this dose the method failed its check. With La, Al and Y, mean shifts from the blank were 0.37 V off, where predicting no shift gives 0.29, though the three came out in the measured order. From the stack with no layer, which wasn't the check's zero, they were 0.20 V off. The measured values were interpolated or scaled from other doses, and the other elements and quantities are unchecked at this one. No measured shift was compared for Ga.", "limits": "There is no silicon channel, gate metal or fixed charge, and the layer was put at the interface by hand. The potentials have no explicit long-range electrostatics. PET-MAD's energies favour large dipoles more than r²SCAN's do, so it probably exaggerates differences between layers. The slab's free faces can set its gap. The melt's height is fixed by an assumed volume for each oxide, which the added thickness mostly repeats.", "note": "This is one small glass. Its step scatters from glass to glass by 0.6 to 1.2 V, depending on the layer, so only the mean of many is a prediction. A state's shares are as the DFT code divides it among the atoms, and another division would give other shares.", "zero_of_the_shifts": "The blank only adds HfO₂ to HfO₂, which should shift nothing, yet its vacuum step lies 0.41 ± 0.05 V from that of the stack with no layer, for an unknown cause. So the zero of these shifts is unsure by about that much, and those from the blank were mostly more negative than the measured ones.", "threshold_shift_of_all_cells_V": {"mean": 0.132, "standard_error": 0.076, "cells": 128, "mean_from_the_stack_with_no_layer": 0.542}, "r2SCAN": {"vacuum_step_hafnia_less_silica_eV": -1.532, "slab_gap_eV": 3.347, "highest_filled_state_shares": {"Si": 0.01, "O": 0.94, "Hf": 0.01, "Ga": 0.04}, "lowest_empty_state_shares": {"Si": 0.01, "O": 0.52, "Hf": 0.15, "Ga": 0.32}, "threshold_shift_V": -0.461, "largest_force_left_eV_per_angstrom": 0.137, "dopants": {"Ga": {"effective_coordination_number": 4.19, "oxygen_bond_angstrom": 1.892, "share_of_its_oxygens_on_Si": 0.31, "share_of_its_oxygens_on_Hf": 0.71}}, "Si_O_Si_bridges": 39, "oxygens_on_one_Si": 18, "O_O_bonds": 0}, "structure_from_the_learned_potentials": {"cell_angstrom": [10.5, 10.5, 30.0], "elements": "Si Si Si O O Si O Si O O O O O Si O Si O Si O O O Si O O Si O O O O O Si Si Si O Si Si O Si O O O O Si O Si O O O O O Si Si O O O Si Si O O O Si O O Si O O O O O O O O O O Hf O Hf Hf Hf O O Hf O O O O O O Hf Hf O Hf Hf O O Hf Hf O O Hf Hf Hf O O O Hf O Hf O Hf Hf O O O O O Hf O O Hf O O O O O O O O O O Hf O O O O O Hf O O Hf O O O Hf O O O O Ga O Ga O Ga O Ga Ga O Ga Ga O O O Ga Ga O O O O Ga O O Ga Ga O", "tags": "011111111000010101011101111100100011001111100111110000000001000010010111211122221121122112212122121221212111221211121122111121211211222121222221111111111111111111111111111111", "positions_angstrom": [[6.223, 4.49, 6.76], [5.426, 4.325, 9.553], [8.922, 2.247, 10.824], [3.853, 2.817, 12.832], [5.037, 7.399, 15.356], [2.561, 4.449, 10.129], [1.188, 4.865, 9.402], [9.36, 6.858, 14.572], [8.489, 5.585, 15.029], [4.187, 0.811, 6.109], [7.568, 8.087, 6.211], [6.368, 3.982, 8.288], [7.666, 4.291, 6.012], [3.313, 6.928, 11.529], [9.73, 7.758, 7.692], [4.888, 2.103, 11.704], [4.166, 2.169, 8.303], [6.668, 0.008, 12.705], [9.373, 4.705, 7.946], [9.964, 1.272, 11.586], [2.587, 9.674, 14.264], [1.494, 10.284, 13.253], [4.89, 8.663, 6.564], [5.47, 1.444, 15.971], [2.669, 9.245, 18.322], [6.083, 5.658, 10.138], [10.005, 8.059, 10.984], [7.021, 10.417, 11.116], [3.679, 10.112, 8.403], [10.27, 10.38, 7.42], [7.479, 0.132, 9.548], [9.988, 9.17, 8.433], [6.169, 7.696, 7.02], [6.127, 0.39, 8.584], [6.074, 7.267, 10.153], [2.208, 2.792, 12.472], [9.416, 6.224, 5.662], [9.2, 7.764, 6.157], [9.67, 3.562, 10.304], [2.267, 2.994, 10.857], [7.868, 2.972, 17.098], [3.957, 5.837, 18.194], [0.975, 8.578, 10.644], [8.571, 9.499, 9.11], [10.389, 3.931, 8.959], [2.066, 7.413, 10.671], [8.24, 1.564, 9.529], [5.51, 3.236, 10.761], [3.13, 5.314, 11.405], [0.173, 6.812, 13.635], [9.216, 4.729, 6.316], [3.746, 9.859, 6.782], [6.428, 7.874, 8.643], [5.076, 3.48, 6.154], [2.205, 9.547, 6.242], [0.645, 10.102, 6.086], [0.906, 2.618, 6.417], [0.977, 9.071, 9.054], [0.717, 1.18, 5.614], [3.851, 4.551, 9.141], [3.995, 2.358, 6.683], [5.842, 6.102, 6.721], [2.51, 2.918, 6.291], [4.596, 0.791, 9.066], [4.344, 0.966, 10.666], [0.59, 2.769, 8.037], [10.373, 3.712, 5.74], [1.482, 9.621, 11.788], [10.183, 8.895, 5.391], [7.167, 7.798, 11.157], [5.819, 9.294, 13.354], [1.403, 3.937, 13.237], [9.862, 4.633, 22.787], [5.075, 4.107, 16.708], [4.919, 4.048, 18.73], [1.008, 5.895, 20.945], [1.113, 0.498, 23.08], [6.362, 8.406, 24.177], [2.858, 3.16, 24.179], [6.362, 9.88, 22.787], [4.675, 6.064, 20.855], [9.947, 1.653, 20.488], [6.361, 1.908, 22.594], [1.17, 0.846, 21.08], [9.836, 0.253, 18.989], [4.61, 1.863, 24.552], [1.112, 1.868, 24.552], [4.533, 0.716, 20.942], [6.303, 1.276, 20.214], [9.861, 3.162, 24.179], [2.863, 9.883, 22.793], [0.679, 7.041, 17.209], [6.358, 3.158, 24.178], [9.328, 5.125, 17.827], [1.112, 7.116, 24.552], [9.865, 8.411, 24.181], [0.799, 1.011, 17.461], [2.862, 1.91, 22.594], [5.74, 1.355, 12.849], [4.611, 0.496, 23.078], [4.609, 5.745, 23.072], [9.33, 4.011, 16.009], [6.365, 7.156, 22.59], [6.548, 3.15, 19.729], [8.107, 1.863, 24.55], [1.732, 5.62, 14.21], [1.324, 9.013, 17.375], [7.396, 0.987, 16.694], [8.113, 7.113, 24.546], [1.111, 5.75, 23.076], [6.534, 6.798, 20.389], [1.108, 4.31, 24.605], [2.324, 0.23, 18.92], [9.441, 0.516, 16.354], [6.575, 5.462, 18.855], [4.61, 4.304, 24.6], [2.856, 1.796, 20.287], [9.778, 7.853, 15.873], [9.868, 1.912, 22.595], [2.862, 8.409, 24.179], [3.3, 3.855, 19.991], [3.512, 4.757, 14.901], [0.214, 2.904, 16.966], [8.138, 0.703, 20.934], [8.11, 4.306, 24.601], [1.362, 5.58, 18.45], [9.864, 9.883, 22.792], [8.267, 5.98, 20.933], [4.455, 1.944, 18.665], [6.361, 4.63, 22.787], [2.812, 6.103, 19.956], [9.907, 7.847, 19.154], [4.613, 7.111, 24.546], [2.86, 7.16, 22.592], [9.872, 7.162, 22.593], [7.392, 9.462, 15.951], [8.11, 5.745, 23.074], [4.021, 9.517, 17.449], [2.858, 4.632, 22.79], [8.111, 0.495, 23.079], [4.614, 9.553, 24.604], [8.11, 9.555, 24.604], [1.114, 9.558, 24.609], [4.9, 3.197, 14.884], [3.085, 7.082, 13.161], [1.112, 2.407, 19.178], [0.505, 5.392, 15.812], [7.891, 2.667, 11.982], [9.413, 1.377, 13.308], [2.705, 8.004, 19.361], [8.712, 9.349, 19.278], [10.489, 10.336, 13.967], [6.533, 8.356, 14.736], [6.394, 3.951, 14.075], [3.446, 8.173, 14.682], [7.957, 4.102, 13.13], [1.787, 1.363, 13.038], [0.321, 4.03, 18.544], [7.947, 4.164, 18.757], [8.693, 5.475, 12.3], [9.174, 2.947, 14.271], [9.378, 3.451, 19.768], [8.696, 7.161, 11.793], [9.156, 9.582, 15.144], [2.463, 7.006, 15.875], [2.452, 1.338, 16.449], [7.206, 8.552, 19.84], [6.992, 0.457, 18.489], [4.065, 0.854, 17.155], [8.278, 7.928, 13.872], [7.961, 0.276, 13.7], [9.933, 6.797, 20.668], [4.116, 5.872, 16.336], [4.609, 7.604, 10.843]]}, "structure_after_r2SCAN": {"cell_angstrom": [10.5, 10.5, 30.0], "elements": "Si Si Si O O Si O Si O O O O O Si O Si O Si O O O Si O O Si O O O O O Si Si Si O Si Si O Si O O O O Si O Si O O O O O Si Si O O O Si Si O O O Si O O Si O O O O O O O O O O Hf O Hf Hf Hf O O Hf O O O O O O Hf Hf O Hf Hf O O Hf Hf O O Hf Hf Hf O O O Hf O Hf O Hf Hf O O O O O Hf O O Hf O O O O O O O O O O Hf O O O O O Hf O O Hf O O O Hf O O O O Ga O Ga O Ga O Ga Ga O Ga Ga O O O Ga Ga O O O O Ga O O Ga Ga O", "tags": "011111111000010101011101111100100011001111100111110000000001000010010111211122221121122112212122121221212111221211121122111121211211222121222221111111111111111111111111111111", "positions_angstrom": [[6.223, 4.49, 6.76], [5.476, 4.322, 9.592], [8.991, 2.135, 10.711], [3.92, 2.729, 12.793], [5.773, 7.288, 15.064], [2.531, 4.524, 10.241], [1.189, 4.887, 9.426], [9.952, 6.74, 14.331], [9.182, 5.416, 14.814], [4.187, 0.811, 6.109], [7.568, 8.087, 6.211], [6.368, 3.982, 8.288], [7.666, 4.291, 6.012], [3.495, 7.05, 11.441], [9.73, 7.758, 7.692], [4.96, 2.054, 11.676], [4.166, 2.169, 8.303], [6.863, 0.079, 12.724], [9.373, 4.705, 7.946], [10.036, 1.061, 11.313], [3.03, 9.758, 14.048], [1.854, 10.198, 13.071], [4.89, 8.663, 6.564], [6.368, 1.374, 15.653], [3.472, 9.16, 17.593], [6.194, 5.621, 10.18], [10.186, 8.134, 11.07], [7.058, 10.425, 11.11], [3.679, 10.112, 8.403], [10.27, 10.38, 7.42], [7.483, 0.133, 9.522], [9.988, 9.17, 8.433], [6.169, 7.696, 7.02], [6.127, 0.39, 8.584], [6.235, 7.232, 10.133], [2.273, 2.791, 12.564], [9.416, 6.224, 5.662], [9.2, 7.764, 6.157], [9.741, 3.483, 10.3], [2.22, 3.088, 10.971], [8.862, 3.001, 16.744], [5.035, 5.885, 17.813], [1.131, 8.587, 10.596], [8.571, 9.499, 9.11], [10.389, 3.931, 8.959], [2.23, 7.419, 10.544], [8.238, 1.559, 9.409], [5.585, 3.183, 10.744], [3.078, 5.417, 11.573], [0.724, 6.725, 13.354], [9.216, 4.729, 6.316], [3.746, 9.859, 6.782], [6.428, 7.874, 8.643], [5.076, 3.48, 6.154], [2.205, 9.547, 6.242], [0.645, 10.102, 6.086], [0.906, 2.618, 6.417], [0.977, 9.071, 9.054], [0.717, 1.18, 5.614], [3.875, 4.605, 9.32], [3.995, 2.358, 6.683], [5.842, 6.102, 6.721], [2.51, 2.918, 6.291], [4.596, 0.791, 9.066], [4.358, 0.938, 10.668], [0.59, 2.769, 8.037], [10.373, 3.712, 5.74], [1.886, 9.67, 11.562], [10.183, 8.895, 5.391], [7.346, 7.732, 11.134], [6.134, 9.339, 13.513], [1.601, 3.889, 13.506], [10.953, 4.524, 22.257], [5.736, 3.947, 16.399], [5.973, 4.032, 18.334], [2.033, 5.867, 20.431], [2.204, 0.389, 22.55], [7.453, 8.297, 23.647], [3.949, 3.05, 23.649], [7.453, 9.771, 22.258], [5.733, 5.968, 20.341], [11.065, 1.544, 19.97], [7.452, 1.798, 22.064], [2.296, 0.697, 20.533], [10.943, 0.223, 18.461], [5.701, 1.754, 24.022], [2.203, 1.759, 24.022], [5.615, 0.587, 20.449], [7.362, 1.223, 19.699], [10.952, 3.052, 23.65], [3.954, 9.774, 22.264], [1.501, 6.968, 16.963], [7.45, 3.049, 23.649], [10.385, 5.083, 17.473], [2.203, 7.007, 24.023], [10.956, 8.301, 23.651], [1.817, 0.994, 16.932], [3.953, 1.801, 22.064], [5.808, 1.341, 12.864], [5.702, 0.387, 22.549], [5.7, 5.635, 22.543], [10.334, 3.929, 15.519], [7.456, 7.047, 22.06], [7.618, 3.111, 19.334], [9.198, 1.754, 24.021], [2.436, 5.733, 13.925], [2.042, 9.191, 16.798], [8.331, 1.126, 16.097], [9.204, 7.004, 24.016], [2.202, 5.64, 22.547], [7.579, 6.75, 19.862], [2.199, 4.201, 24.076], [3.542, 0.155, 18.276], [10.409, 0.56, 15.94], [7.624, 5.405, 18.359], [5.701, 4.195, 24.07], [3.958, 1.721, 19.812], [10.457, 7.664, 15.665], [10.959, 1.803, 22.066], [3.953, 8.299, 23.649], [4.326, 3.784, 19.535], [4.085, 4.735, 14.677], [1.216, 2.857, 16.503], [9.233, 0.526, 20.381], [9.201, 4.196, 24.072], [2.44, 5.437, 17.988], [10.955, 9.774, 22.263], [9.317, 5.92, 20.409], [5.589, 1.838, 18.298], [7.452, 4.521, 22.257], [3.838, 6.052, 19.46], [10.846, 7.872, 18.683], [5.704, 7.002, 24.016], [3.951, 7.05, 22.062], [10.963, 7.053, 22.063], [8.26, 9.404, 15.775], [9.201, 5.636, 22.545], [4.701, 9.384, 16.492], [3.95, 4.523, 22.261], [9.202, 0.385, 22.55], [5.705, 9.444, 24.074], [9.201, 9.446, 24.075], [2.205, 9.449, 24.079], [5.261, 2.995, 14.688], [3.588, 7.317, 13.039], [2.202, 2.3, 18.681], [1.291, 5.465, 15.548], [7.996, 2.557, 11.878], [9.819, 1.109, 13.093], [3.417, 7.88, 18.569], [9.561, 9.524, 18.771], [10.795, 9.952, 13.602], [7.235, 8.338, 14.635], [6.681, 3.871, 13.843], [4.224, 8.437, 14.595], [8.256, 3.999, 12.973], [1.722, 1.348, 13.01], [1.364, 3.944, 18.091], [9.016, 4.122, 18.359], [9.006, 5.367, 12.12], [9.528, 2.672, 14.098], [10.46, 3.332, 19.325], [8.895, 7.096, 11.75], [10.048, 9.4, 15.214], [3.215, 7.077, 15.632], [3.564, 1.586, 15.96], [8.149, 8.518, 19.31], [8.164, 0.465, 17.976], [4.999, 0.793, 16.798], [8.77, 7.727, 13.684], [8.19, 0.38, 13.621], [10.957, 6.784, 20.15], [4.875, 5.855, 15.968], [4.762, 7.646, 10.686]]}, "run_times": ["melt and quench of 2 cells with the learned potential PET-MAD, 64 runs (174 atoms): 2,351 to 6,699 s each on 4 vCPUs (AMD EPYC, Intel Xeon).", "r²SCAN relaxation, 128 runs (174 atoms): 99 to 1,350 s each on 16 vCPUs (AMD EPYC, Intel Xeon).", "HSE06 single point, 4 runs (174 atoms): 418 to 975 s each on 16 vCPUs (AMD EPYC, Intel Xeon)."]}